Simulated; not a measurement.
{"series": "on several surfaces: first Al(acac)₃ binds at X–H and loses acac as Hacac; and in this step the grafted group loses acac as Hacac to another X–H", "what_changes": "the surface", "about": "These values are gathered from the members' own records, and the series may have further members that aren't given here. A pair of members is compared in the methods that have both. The methods disagree on it if two put it in opposite orders, each by more than any stated margin, and it's otherwise too close to tell if one is within that margin. Signs are counted likewise. A percentage is null where the mean size is within the margin. Agreement between methods doesn't show that they're right.", "quantities": [{"quantity": "the barrier from the lowest earlier minimum on the surface to the saddle, in eV", "methods_and_checks": ["Plane-wave PAW DFT on slabs in VASP 6.6.1, with no zero-point terms. A learned potential proposed the structures, r²SCAN+rVV10 converged them, and any other method is a single point on those. This sort of step missed our check against measurements. Against 4 measured apparent activation energies, of silanes with silica's OH and of water with Al–CH₃, with zero-point terms added, r²SCAN+rVV10 was off by 0.27 eV on average (31% of their mean size), and too low in 2. On the same structures the error was 0.26 eV (30%) in HSE06-D3(BJ), 0.28 eV (33%) in rev-vdW-DF2, 0.48 eV (56%) in RPBE. Of 5 differences over 0.3 eV between those cases, r²SCAN+rVV10 had the right sign in 3, and was off by 0.45 eV (55%) on average. One reference was measured in supercritical CO₂, and one is our slope through two measured rates. No barrier of a metal precursor, or on a nitride, was checked. As a rough test of energies, one molecule's ligand exchanges in r²SCAN+rVV10 released this share of a whole cycle's measured heat, which includes the film's condensation: 72% for Al₂O₃. These checks, and any counts of repeated searches, are from calculations in our DFT code, another code. On our DFT code's structures for 81 cases, VASP's barriers and energies differed from that code's by a mean 0.016 eV in r²SCAN+rVV10 (1.4% of their mean size), by 0.009 eV or less in HSE06-D3(BJ) and RPBE (under 1%), and by 0.031 eV in rev-vdW-DF2 (3%). In the 38 quickest of 64 cases that were repeated whole, r²SCAN+rVV10's values differed by a median 0.013 eV (1%). But three of those searches ended with another path or site, and had values up to fourfold, or 1.5 eV, apart. RPBE has no dispersion term, so can put a state that dispersion binds, as it does a large adsorbed molecule, far too high. The methods' agreement is therefore also counted without it."], "members": [{"member": "amorphous SiO₂ with 4.1 OH per nm²", "note": "Its own record lists a doubt. Its step draws two distant sites together, and its energies may be far lower at a closer pair. Its first exchange was kept to paired silanols, and so may be at another site than that exchange's own record has. It lies at whichever site of one amorphous patch its own search chose, so a difference from another member can be that of their sites.", "r²SCAN+rVV10": 1.36, "HSE06-D3(BJ)": 1.39, "rev-vdW-DF2": 1.28, "RPBE": 1.03}, {"member": "hydroxylated α-Al₂O₃(0001), with 15.3 bridging OH per nm²", "note": "Its own record lists a doubt. Its largest rise ends at a product far above its lowest.", "r²SCAN+rVV10": 0.62, "HSE06-D3(BJ)": 0.69, "rev-vdW-DF2": 0.62, "RPBE": 1.04}], "agreement": {"margin": 0.03, "all methods but RPBE": {"on_each_member's_sign": {"agree": 2, "disagree": 0}, "on_each_pair's_order": {"agree": 1, "disagree": 0}}, "all methods": {"on_each_member's_sign": {"agree": 2, "disagree": 0}, "on_each_pair's_order": {"agree": 0, "disagree": 0, "too_close_to_tell": 1}}, "HSE06-D3(BJ) against r²SCAN+rVV10": {"on_each_member's_sign": {"agree": 2, "disagree": 0}, "on_each_pair's_order": {"agree": 1, "disagree": 0}, "mean_difference": 0.05, "mean_absolute_difference_as_percent_of_the_mean_size": 5.1, "mean_absolute_difference_in_changes_between_members_as_percent_of_their_mean_size": 5.4}, "rev-vdW-DF2 against r²SCAN+rVV10": {"on_each_member's_sign": {"agree": 2, "disagree": 0}, "on_each_pair's_order": {"agree": 1, "disagree": 0}, "mean_difference": -0.04, "mean_absolute_difference_as_percent_of_the_mean_size": 4.0, "mean_absolute_difference_in_changes_between_members_as_percent_of_their_mean_size": 10.8}, "RPBE against r²SCAN+rVV10": {"on_each_member's_sign": {"agree": 2, "disagree": 0}, "on_each_pair's_order": {"agree": 0, "disagree": 0, "too_close_to_tell": 1}, "mean_difference": 0.045, "mean_absolute_difference_as_percent_of_the_mean_size": 37.9, "mean_absolute_difference_in_changes_between_members_as_percent_of_their_mean_size": 101.4}}}, {"quantity": "the largest rise on the whole way from the reactants to the products, any desorption included, in eV", "methods_and_checks": ["Plane-wave PAW DFT on slabs in VASP 6.6.1, with no zero-point terms. A learned potential proposed the structures, r²SCAN+rVV10 converged them, and any other method is a single point on those. This sort of step missed our check against measurements. Against 4 measured apparent activation energies, of silanes with silica's OH and of water with Al–CH₃, with zero-point terms added, r²SCAN+rVV10 was off by 0.27 eV on average (31% of their mean size), and too low in 2. On the same structures the error was 0.26 eV (30%) in HSE06-D3(BJ), 0.28 eV (33%) in rev-vdW-DF2, 0.48 eV (56%) in RPBE. Of 5 differences over 0.3 eV between those cases, r²SCAN+rVV10 had the right sign in 3, and was off by 0.45 eV (55%) on average. One reference was measured in supercritical CO₂, and one is our slope through two measured rates. No barrier of a metal precursor, or on a nitride, was checked. As a rough test of energies, one molecule's ligand exchanges in r²SCAN+rVV10 released this share of a whole cycle's measured heat, which includes the film's condensation: 72% for Al₂O₃. These checks, and any counts of repeated searches, are from calculations in our DFT code, another code. On our DFT code's structures for 81 cases, VASP's barriers and energies differed from that code's by a mean 0.016 eV in r²SCAN+rVV10 (1.4% of their mean size), by 0.009 eV or less in HSE06-D3(BJ) and RPBE (under 1%), and by 0.031 eV in rev-vdW-DF2 (3%). In the 38 quickest of 64 cases that were repeated whole, r²SCAN+rVV10's values differed by a median 0.013 eV (1%). But three of those searches ended with another path or site, and had values up to fourfold, or 1.5 eV, apart. RPBE has no dispersion term, so can put a state that dispersion binds, as it does a large adsorbed molecule, far too high. The methods' agreement is therefore also counted without it."], "members": [{"member": "amorphous SiO₂ with 4.1 OH per nm²", "note": "Its own record lists a doubt. Its step draws two distant sites together, and its energies may be far lower at a closer pair. Its first exchange was kept to paired silanols, and so may be at another site than that exchange's own record has. It lies at whichever site of one amorphous patch its own search chose, so a difference from another member can be that of their sites.", "r²SCAN+rVV10": 1.91, "HSE06-D3(BJ)": 1.85, "rev-vdW-DF2": 1.68, "RPBE": 1.03}, {"member": "hydroxylated α-Al₂O₃(0001), with 15.3 bridging OH per nm²", "note": "Its own record lists a doubt. Its largest rise ends at a product far above its lowest.", "r²SCAN+rVV10": 1.9, "HSE06-D3(BJ)": 1.83, "rev-vdW-DF2": 1.67, "RPBE": 1.04}], "agreement": {"margin": 0.03, "all methods but RPBE": {"on_each_member's_sign": {"agree": 2, "disagree": 0}, "on_each_pair's_order": {"agree": 0, "disagree": 0, "too_close_to_tell": 1}}, "all methods": {"on_each_member's_sign": {"agree": 2, "disagree": 0}, "on_each_pair's_order": {"agree": 0, "disagree": 0, "too_close_to_tell": 1}}, "HSE06-D3(BJ) against r²SCAN+rVV10": {"on_each_member's_sign": {"agree": 2, "disagree": 0}, "on_each_pair's_order": {"agree": 0, "disagree": 0, "too_close_to_tell": 1}, "mean_difference": -0.065, "mean_absolute_difference_as_percent_of_the_mean_size": 3.4, "mean_absolute_difference_in_changes_between_members_as_percent_of_their_mean_size": null}, "rev-vdW-DF2 against r²SCAN+rVV10": {"on_each_member's_sign": {"agree": 2, "disagree": 0}, "on_each_pair's_order": {"agree": 0, "disagree": 0, "too_close_to_tell": 1}, "mean_difference": -0.23, "mean_absolute_difference_as_percent_of_the_mean_size": 12.1, "mean_absolute_difference_in_changes_between_members_as_percent_of_their_mean_size": null}, "RPBE against r²SCAN+rVV10": {"on_each_member's_sign": {"agree": 2, "disagree": 0}, "on_each_pair's_order": {"agree": 0, "disagree": 0, "too_close_to_tell": 1}, "mean_difference": -0.87, "mean_absolute_difference_as_percent_of_the_mean_size": 45.7, "mean_absolute_difference_in_changes_between_members_as_percent_of_their_mean_size": null}}}, {"quantity": "the reaction energy, in eV", "methods_and_checks": ["Plane-wave PAW DFT on slabs in VASP 6.6.1, with no zero-point terms. A learned potential proposed the structures, r²SCAN+rVV10 converged them, and any other method is a single point on those. This sort of step missed our check against measurements. Against 4 measured apparent activation energies, of silanes with silica's OH and of water with Al–CH₃, with zero-point terms added, r²SCAN+rVV10 was off by 0.27 eV on average (31% of their mean size), and too low in 2. On the same structures the error was 0.26 eV (30%) in HSE06-D3(BJ), 0.28 eV (33%) in rev-vdW-DF2, 0.48 eV (56%) in RPBE. Of 5 differences over 0.3 eV between those cases, r²SCAN+rVV10 had the right sign in 3, and was off by 0.45 eV (55%) on average. One reference was measured in supercritical CO₂, and one is our slope through two measured rates. No barrier of a metal precursor, or on a nitride, was checked. As a rough test of energies, one molecule's ligand exchanges in r²SCAN+rVV10 released this share of a whole cycle's measured heat, which includes the film's condensation: 72% for Al₂O₃. These checks, and any counts of repeated searches, are from calculations in our DFT code, another code. On our DFT code's structures for 81 cases, VASP's barriers and energies differed from that code's by a mean 0.016 eV in r²SCAN+rVV10 (1.4% of their mean size), by 0.009 eV or less in HSE06-D3(BJ) and RPBE (under 1%), and by 0.031 eV in rev-vdW-DF2 (3%). In the 38 quickest of 64 cases that were repeated whole, r²SCAN+rVV10's values differed by a median 0.013 eV (1%). But three of those searches ended with another path or site, and had values up to fourfold, or 1.5 eV, apart. RPBE has no dispersion term, so can put a state that dispersion binds, as it does a large adsorbed molecule, far too high. The methods' agreement is therefore also counted without it."], "members": [{"member": "amorphous SiO₂ with 4.1 OH per nm²", "note": "Its own record lists a doubt. Its step draws two distant sites together, and its energies may be far lower at a closer pair. Its first exchange was kept to paired silanols, and so may be at another site than that exchange's own record has. It lies at whichever site of one amorphous patch its own search chose, so a difference from another member can be that of their sites.", "r²SCAN+rVV10": 1.67, "HSE06-D3(BJ)": 1.69, "rev-vdW-DF2": 1.57, "RPBE": 0.35}, {"member": "hydroxylated α-Al₂O₃(0001), with 15.3 bridging OH per nm²", "note": "Its own record lists a doubt. Its largest rise ends at a product far above its lowest.", "r²SCAN+rVV10": 1.13, "HSE06-D3(BJ)": 1.09, "rev-vdW-DF2": 0.95, "RPBE": -0.13}], "agreement": {"margin": 0.03, "all methods but RPBE": {"on_each_member's_sign": {"agree": 2, "disagree": 0}, "on_each_pair's_order": {"agree": 1, "disagree": 0}}, "all methods": {"on_each_member's_sign": {"agree": 1, "disagree": 1}, "on_each_pair's_order": {"agree": 1, "disagree": 0}}, "HSE06-D3(BJ) against r²SCAN+rVV10": {"on_each_member's_sign": {"agree": 2, "disagree": 0}, "on_each_pair's_order": {"agree": 1, "disagree": 0}, "mean_difference": -0.01, "mean_absolute_difference_as_percent_of_the_mean_size": 2.1, "mean_absolute_difference_in_changes_between_members_as_percent_of_their_mean_size": 11.1}, "rev-vdW-DF2 against r²SCAN+rVV10": {"on_each_member's_sign": {"agree": 2, "disagree": 0}, "on_each_pair's_order": {"agree": 1, "disagree": 0}, "mean_difference": -0.14, "mean_absolute_difference_as_percent_of_the_mean_size": 10.0, "mean_absolute_difference_in_changes_between_members_as_percent_of_their_mean_size": 14.8}, "RPBE against r²SCAN+rVV10": {"on_each_member's_sign": {"agree": 1, "disagree": 1}, "on_each_pair's_order": {"agree": 1, "disagree": 0}, "mean_difference": -1.29, "mean_absolute_difference_as_percent_of_the_mean_size": 92.1, "mean_absolute_difference_in_changes_between_members_as_percent_of_their_mean_size": 11.1}}}]}